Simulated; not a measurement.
{"formula": "V2SbO6", "space_group": "P4_2nm", "property": "altermagnetism and spin splitting", "method": {"name": "r²SCAN+U (U = 1 eV on V)", "program": "dft", "known_error": "Its classing of a given order agreed with a second analysis for all 137 antiferromagnets in our tests, and r²SCAN overstated the largest splitting by 40% in the one metal that we set against photoemission (Yang et al., arXiv:2405.12575)."}, "notes": ["These values belong to the calculated collinear order, which may well not be the real one, and another order would have others.", "A mean splitting is over a k-mesh with points where symmetry allows no splitting, which in our tests made it typically 5% too low, and can hide most of a small one.", "The search can miss an order that alternates from cell to cell, which would be no altermagnet. In our tests on 166 altermagnets that such a search had put below all other sorts of order, a missed one cut that lead by over 25% in a quarter of them, and lay below the altermagnet in two.", "The remaining notes are on the crystal's structure and ground state.", "In our tests on oxides, the gap in r²SCAN with a U missed measured ones by 0.5 eV on average, and was about as often too wide as too narrow.", "r²SCAN+U can choose the wrong magnetic order, or give one to a crystal that really has none.", "With a U, an order of the d orbitals can distort a crystal far more than it really does."], "caution": "The crystal's structure or ground state is in some doubt; see the notes after the results.", "structure": {"cell": {"a": 4.559, "c": 9.171}, "sites": [["V", "2a", 0, 0, 0], ["V", "2a", 0, 0, 0.3318], ["Sb", "2a", 0, 0, 0.6657], ["O", "4c", 0.1946, 0.1946, 0.1622], ["O", "4c", 0.1945, 0.1945, 0.8346], ["O", "4c", 0.2034, 0.2034, 0.5006]], "relaxed_in": "r²SCAN+U (U = 1 eV on V)", "starting_structure": "a guess, made by putting other elements into another crystal's structure, and relaxing or resizing it with learned potentials"}, "values": {"is_altermagnet": true, "largest_spin_moment_within_a_sphere_μB": 1.46, "wave_type": "d", "mean_splitting_in_the_top_1_eV_of_filled_states_eV": 0.025, "mean_splitting_in_the_bottom_1_eV_of_empty_states_eV": 0.026, "largest_splitting_in_those_filled_states_eV": 0.125, "is_clearly_below_other_sorts_of_order": false, "best_other_order_less_best_altermagnet_meV_per_magnetic_atom": 0.6}, "ground_state": {"method": "r²SCAN+U", "program": "dft", "energy_above_hull_meV_per_atom": 0, "magnetic_order": "antiferromagnetic", "kind_of_order_is_decided_in_this_method": false}, "notes_on_the_results": {"notes": ["In the calculated order, spins are opposed in all of the V1–V2 pairs at 3.04 Å and in none at 3.57 Å. An element's sites are numbered as they come in the structure. The real crystal's pattern can be another.", "It is an altermagnet, of d-wave type. No translation or inversion takes one spin's atoms to the other's, but a fourfold screw rotation does. So the two spins' bands are split, with a sign that changes across two surfaces through Γ. Of the orders that were searched, the best that isn't an altermagnet lies within 1 meV per V of it, which is too close to rank.", "The splittings leave out spin–orbit coupling, and are between each band and the same band of the other spin at its k-point. The largest splitting found in the top 1 eV of the filled states is 0.13 eV, between −0.24 and −0.12 eV from the valence top, at a point near k = (0.17, 0.17, 0). Bands are paired in order of energy, which understates a splitting where they cross. Here k is in the reciprocal axes of the conventional cell.", "Its class and wave type belong to the distorted crystal, and can be others in space group P4_2/mnm, with which the relaxation began.", "The remaining notes are on the crystal's structure and ground state.", "The crystal's structure is within 0.1 Å of space group P4_2/mnm.", "The crystal's relaxation began in space group P4_2/mnm with 18 atoms in the primitive cell, and didn't keep that symmetry.", "The magnetic order is undecided, since the lowest states are too close to rank with confidence.", "The gap depends on the order: in r²SCAN+U and on the same k-points, another state, with a net moment of 3.0 μB per formula unit, has a gap that is 0.10 eV narrower."]}}